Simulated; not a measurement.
{"formula": "Cs3Ca2MgCl9", "space_group": "P-3m1", "property": "lattice thermal conductivity", "of": {"temperature_K": 300}, "method": {"name": "the phonons' Boltzmann equation with three-phonon, four-phonon and isotope scattering, and wave-like tunnelling between branches, on forces from r²SCAN+rVV10", "program": "The DFT code, phono3py 4.13 and FourPhonon 1.3, with our own scripts for the force constants", "known_error": "In our test of r²SCAN near 300 K on 7 crystals with such strongly damped phonons, it was typically a factor of 1.4 from the measured value, and mostly too low."}, "notes": ["Ca and Mg are ordered here on sites with like surroundings, over which a real sample may mix them at random. The conductivity is the ordered model's. Scattering by disorder is left out, so the disordered alloy's may be several times lower, above all where it mixes unlike masses.", "The conductivity is a mean over directions, for the perfect lattice as it is at 0 K, whether or not that survives to this temperature.", "The force constants were fitted to the forces in 84 randomly displaced supercells, with Born charges found by perturbation theory with r²SCAN.", "The strongest bonds set the cubic forces' share, which says little of a loosely held atom.", "The carriers' medians are weighted by the heat that each mode carries, and that of the free path needn't be the product of the other two. These medians follow whichever modes still carry the heat, so more scattering can raise them.", "Branches are counted from the lowest at each wavevector.", "The phonons' mesh has 567 wavevectors, and a listed mode's share of the heat is that of all its equivalent wavevectors together. The modes nearest Γ also stand for the longer waves that the mesh misses, so their shares, and those of the lowest frequencies, depend on the mesh. The four-phonon rates are sampled at random, so the lifetime and share of a mode that is scattered mostly that way can be far off.", "Tunnelling between branches is in the conductivity, and is left out of the shares of the heat and of the medians.", "An element's sites are numbered in the order in which the structure lists them.", "Wavevectors q are in the reciprocal axes of the conventional cell.", "The remaining notes are on the crystal's structure and ground state.", "The gap of a halide in r²SCAN+rVV10 is typically 25 to 35% too narrow, by our tests."], "caution": "Some of these results are doubtful; see the notes after them.", "values": {"conductivity_W_per_m_K": 0.9, "conductivity_by_axis_W_per_m_K": {"a": 0.92, "b": 0.92, "c": 0.88}, "isotopically_pure_conductivity_W_per_m_K": 0.91, "conductivity_in_100_nm_grains_W_per_m_K": 0.83, "conductivity_by_axis_within_one_100_nm_grain_W_per_m_K": {"a": 0.84, "b": 0.84, "c": 0.81}, "frequency_below_which_heat_is_carried_in_100_nm_grains_cm-1": {"50%": 73, "90%": 232}, "percent_of_heat_by_the_lowest_three_branches_in_100_nm_grains": 40, "lattice_thermal_diffusivity_mm2_per_s": 0.66, "isochoric_heat_capacity_MJ_per_m3_K": 1.36, "heat_carriers": {"median_free_path_nm": 2.6, "median_speed_km_per_s": 2.0, "median_lifetime_ps": 1.3, "percent_of_heat_capacity_that_carries_half_the_heat": 3.2}, "frequency_below_which_heat_is_carried_cm-1": {"50%": 58, "90%": 228}, "percent_of_heat_by_frequency_cm-1": {"0 to 50": 48, "50 to 100": 14, "100 to 150": 7, "150 to 200": 16, "200 to 250": 10, "250 to 300": 4, "over 300": 2}, "percent_of_heat_by_branch": {"1": 15, "2": 16, "3": 15, "4": 1, "5": 0, "6": 0, "7 to 45": 52}, "modes_that_carry_the_most_heat": [{"branch": 3, "at": "q = (1/9, 0, 0)", "equivalent_wavevectors": 6, "frequency_cm-1": 23, "speed_km_per_s": 3.7, "lifetime_ps": 14, "percent_of_heat": 6.1}, {"branch": 2, "at": "q = (1/9, 0, 0)", "equivalent_wavevectors": 6, "frequency_cm-1": 15, "speed_km_per_s": 2.5, "lifetime_ps": 19, "percent_of_heat": 3.5}, {"branch": 1, "at": "q = (1/9, 0, 0)", "equivalent_wavevectors": 6, "frequency_cm-1": 14, "speed_km_per_s": 2.3, "lifetime_ps": 18, "percent_of_heat": 3.0}, {"branch": 3, "at": "q = (0, 0, 1/7)", "equivalent_wavevectors": 2, "frequency_cm-1": 21, "speed_km_per_s": 3.8, "lifetime_ps": 16, "percent_of_heat": 2.2}, {"branch": 3, "at": "q = (1/9, 0, 1/7)", "equivalent_wavevectors": 6, "frequency_cm-1": 30, "speed_km_per_s": 3.3, "lifetime_ps": 8.0, "percent_of_heat": 2.2}, {"branch": 3, "at": "q = (0, 1/9, 1/7)", "equivalent_wavevectors": 6, "frequency_cm-1": 31, "speed_km_per_s": 3.1, "lifetime_ps": 8.1, "percent_of_heat": 2.0}, {"branch": 2, "at": "q = (1/9, 0, 1/7)", "equivalent_wavevectors": 6, "frequency_cm-1": 20, "speed_km_per_s": 2.3, "lifetime_ps": 12, "percent_of_heat": 1.6}, {"branch": 1, "at": "q = (1/9, 0, 1/7)", "equivalent_wavevectors": 6, "frequency_cm-1": 17, "speed_km_per_s": 2.2, "lifetime_ps": 12, "percent_of_heat": 1.6}], "heat_capacity_weighted_anharmonic_linewidth_percent_of_frequency": 7.6, "cubic_forces_at_classical_thermal_displacements_percent_of_harmonic": 24, "four_phonon_percent_of_heat_carrying_phonons_scattering": 19, "tunnelling_percent_of_conductivity": 33}, "structure": {"cell": {"a": 7.421, "c": 9.1}, "sites": [["Cs", "1a", 0, 0, 0], ["Cs", "2d", "1/3", "2/3", 0.3333], ["Ca", "2d", "1/3", "2/3", 0.8232], ["Mg", "1b", 0, 0, 0.5], ["Cl", "3e", 0.5, 0, 0], ["Cl", "6i", 0.1595, 0.8405, 0.658]], "relaxed_in": "r²SCAN+rVV10", "starting_structure": "a calculated one from the Alexandria database"}, "ground_state": {"method": "r²SCAN+rVV10", "program": "dft", "energy_above_hull_meV_per_atom": 1, "magnetic_order": "none"}, "notes_on_the_results": {"notes": ["The conductivity would be 20% higher without four-phonon scattering, and unchanged in the relaxation-time approximation.", "Our own correction for the longest sound waves, which phono3py's mesh samples poorly, gives 7% of the conductivity.", "The grains' walls are taken to scatter every phonon. The conductivity in grains includes 0.30 W/(m K) of tunnelling, which was calculated again with the walls' scattering added to the modes' widths. The values by axis within one grain include tunnelling.", "Tunnelling isn't calculated again for the mean values without four-phonon scattering and with one isotope of each element, but is held at 0.30 W/(m K).", "By the fitted force constants, the lowest optical mode at Γ is 49 cm⁻¹, moving the atoms mostly perpendicular to c, with 82% of its kinetic energy on Cs (82% on Cs2) and 17% on Cl (17% on Cl2); and the lowest mode of the waves that double the cell, at A, is 36 cm⁻¹, moving the atoms mostly perpendicular to c, with 72% of its kinetic energy on Cs (46% on Cs1 and 26% on Cs2) and 24% on Cl (20% on Cl1). Under 40 cm⁻¹ the fit can be off by tens of cm⁻¹, and can hide a weak instability. A mode can be low because its atoms are heavy, so these shares needn't show which atom is held most loosely.", "At 300 K its phonons are strongly damped. Heat then also shifts their frequencies, which is left out, and can change the value by a third or more.", "A separate calculation of its harmonic spectrum, by frozen waves, found no imaginary mode at its own wavevectors."]}, "run_times": {"this_property": ["Drawing of randomly displaced supercells: 1 s on 4 vCPUs (Intel Xeon).", "r²SCAN+rVV10 single point, 72 runs: from 6 s (75 atoms, 1 k-point) to 65 s (75 atoms, 6 k-points) on 16 vCPUs (Intel Xeon), summing to 16 min.", "r²SCAN+rVV10 single point, 16 runs: from 11 s (45 atoms, 1 k-point) to 18 s (60 atoms, 1 k-point) on 4 vCPUs (Intel Xeon), summing to 4.0 min.", "r²SCAN DFPT permittivity and Born charges with their ground state (15 atoms, 18 k-points, further k-points of its own for the field's response): 14 s on 16 vCPUs (Intel Xeon).", "phono3py and FourPhonon, phonon Boltzmann transport with three-phonon scattering and randomly sampled four-phonon processes, after a fit of force constants to given forces (15 atoms, 567 three-phonon q-points): 5.0 min on 16 vCPUs (AMD EPYC).", "Together these used 6.0 vCPU-hours."]}}